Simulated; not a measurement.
{"fragment": "HCHO", "formula": "CH2O", "covered_by": "CH3*, 6 in the cell, or 5.9 a nm²", "face": "Ru(0001)", "about": "Part of a network of reactions for the thermal atomic layer deposition of Ru on itself. The slab was cut from the crystal at rev-vdW-DF2's lattice (a = 2.711, c = 4.276 Å), and is 6.4 Å thick, with its lowest 50% of atoms held. In rev-vdW-DF2's tests of this slab with Cl, CO and an adatom, a finer k-mesh than the energies' moved an energy of adsorption by up to 0.01 eV (0.5%), a wider cell (where the site was the same) by 0.01 eV (0.6%), and more held layers by 0.07 eV (3.3%), where the percentages are of those energies' mean size.", "method": "Plane-wave PAW DFT in our DFT code. rev-vdW-DF2 made the structures and vibrations, from starts that learned potentials proposed, and r²SCAN+rVV10, optB88-vdW and RPBE are single points on those structures. optB88-vdW is close kin to rev-vdW-DF2, so their agreement shows little. RPBE has no dispersion, so it binds large fragments too weakly, to the slab and to each other. A star marks what is adsorbed. Energies are electronic, with no zero-point energy unless they say so. PET-MAD ran with D3 dispersion. The slab is Ru64, with its lowest 32 atoms held, in a cell of 1.02 nm² by 22.5 Å, with a dipole correction. Its k-mesh is 2×2 shifted for structures and 3×3 shifted for energies, which are extrapolated from a Gaussian smearing of 0.2 eV. Each energy had a search for lower electronic states. rev-vdW-DF2's also tested for a magnet, and the other methods have spin only where it found one. In a bond or a structure the slab's atoms are marked (s) and the layer's (l), and z is from the slab's highest atom under the layer alone. Atoms count as bonded within 1.22 times the sum of their covalent radii plus 0.1 Å, and hollows of different stacking aren't told apart. Wavenumbers are with the slab held still, so by the reduced mass the stretch of a bond to one of its atoms is too low, by up to about half where that atom is much the lighter. The layer is held still too, so the stretch of a heavy atom's bond to one of its light atoms can be several times too low. The layer's copies are spectators, and whatever the equation names is added to them. Every structure has that same count, which stay whole on the slab but are arranged anew, and its energy is taken against the layer alone, as its own search arranged it, which needn't be the lowest way. What is added can squeeze the spectators into the rest of a small cell, which can cost more than on a wide face at this coverage. Only a metal atom that is added, bare or in a complex, may bond to spectators, and not if one of its ligands is their like. Any other bond to one counts as another species, and so as another step. Whether such a layer would form, or last at a process's temperature, isn't tested here.", "the_layer_alone_in_rev-vdW-DF2": {"copies_by_their_bonds": {"C to 3 Ru": 4, "C to 2 Ru": 2}}, "known_errors": ["Against 9 binding energies of H, O and small molecules on Ru, Rh and Ir, derived from measurements, the mean absolute error was 0.33 eV (29% of the mean size) in rev-vdW-DF2, 0.49 (43%) in r²SCAN+rVV10, 0.33 (29%) in optB88-vdW and 0.29 (25%) in RPBE. In rev-vdW-DF2, all of them were too strong. RPBE's error is mostly that of NH₃ and two alkanes, which it binds too weakly or not at all. In rev-vdW-DF2, 7 differences between them of over 0.2 eV (0.61 on average) were 25% off, and 100% had the right sign. So rev-vdW-DF2 missed our pass mark (0.2 eV and 25%, with differences under 50% off and 85% right in sign). Trends between faces are barely tested. No measured case had a halogen, a precursor or a large ligand, or was on Mo or a compound.", "That check is of clean faces. Among spectators only two values were checked, water's binding among O on Ru and CO's barrier to burning among O on Rh (with 0.44 of a layer, against the measured 0.5), and the mean absolute error was 0.18 eV (20% of the mean size) in rev-vdW-DF2, 0.33 (37%) in r²SCAN+rVV10, 0.18 (21%) in optB88-vdW and 0.27 (30%) in RPBE. These are too few for a pass.", "A lower arrangement may exist. A fragment that is no step's reactant has seldom had such a start.", "Of 161 random states and tops on covered faces, a search twice as long from another seed found one lower by over 0.1 eV for 29 (18%), by 1.12 eV at most, and only a higher one for 25. It found one for 1 of the 2 that had none.", "In 14 random cases with no spin in the narrower cells, VASP's r²SCAN+rVV10 gave the saddles' heights over their two ends within 0.008 eV of this program's on average (1.0% of their mean size), and 0.04 eV at worst."], "search": "The learned potential PET-MAD relaxed 72 starts, and then 32 changes to the lowest. Another learned potential relaxed the lowest again. DFT relaxed 5 of the proposed structures.", "reaction": "HCHO(g) → HCHO*", "its_energy_eV": {"covered": {"rev-vdW-DF2": -1.15, "r²SCAN+rVV10": -1.29, "optB88-vdW": -1.24, "RPBE": -0.26, "range": "1.03 eV, 105% of their mean size (0.14 eV without RPBE)", "signs": "agree"}, "clean": {"rev-vdW-DF2": -1.39, "r²SCAN+rVV10": -1.61, "optB88-vdW": -1.36, "RPBE": -0.59}}, "rise_from_the_clean_face_eV": {"rev-vdW-DF2": 0.25, "r²SCAN+rVV10": 0.32, "optB88-vdW": 0.12, "RPBE": 0.33, "range": "0.21 eV, 82% of their mean size (0.20 eV without RPBE)", "signs": "agree"}, "in_rev-vdW-DF2": {"bonded": "C to 1 Ru; O to 2 Ru", "bonded_on_the_clean_face": "C to 1 Ru; O to 2 Ru", "bonds_to_the_slab_Å": {"C1–Ru(s)": [2.14], "O4–Ru(s)": [2.1, 2.23]}, "own_bonds_Å": {"C1–H2": 1.1, "C1–H3": 1.1, "C1–O4": 1.42}, "bader_charge_e": -0.66, "bader_charges_e": {"C1": 0.3, "H2": 0.0, "H3": 0.01, "O4": -0.97}, "work_function_eV": {"the_layer_alone": 3.84, "with_it": 4.22}, "wavenumbers_cm-1": "206 217 301 396 480 626 888 1088 1134 1413 2894 2960", "to_the_nearest_spectators_Å": ["H3–H(l) 2.10", "O4–H(l) 2.39", "C1–H(l) 2.67"], "structure_Å": "C1 0.00 0.00 1.95; H2 0.86 0.33 2.56; H3 -0.94 0.28 2.46; O4 0.04 -1.40 1.72; Ru(s) 0.18 0.82 -0.02; Ru(s) -1.10 -1.56 -0.04; Ru(s) 1.55 -1.51 0.08; H(l) -3.00 0.54 2.14; H(l) 2.33 -1.34 2.39; H(l) -0.27 2.59 2.56"}, "run_times": ["a search for a fragment's layers with the learned potential PET-MAD (120 atoms): 2,572 s on 16 vCPUs (AMD EPYC).", "anneals by molecular dynamics, and relaxations with a learned potential, and not DFT (88 atoms): 100 s on one shared H100.", "relaxations with a learned potential, and not DFT, 2 runs (88 to 92 atoms): 1 to 2 s each on one shared H100.", "rev-vdW-DF2 relaxation of a slab in our DFT code, 9 runs (88 to 92 atoms): 51 to 187 s each on 16 vCPUs (AMD EPYC, Intel Xeon).", "rev-vdW-DF2 single point on a slab in our DFT code, with a search for lower electronic states, 4 runs (88 to 92 atoms): 33 to 614 s each on 16 vCPUs (AMD EPYC).", "a search for a fragment's poses with the learned potential PET-MAD (68 atoms): 86 s on 16 vCPUs (AMD EPYC).", "a search for a fragment's poses among spectators with the learned potential PET-MAD (92 atoms): 300 s on 16 vCPUs (AMD EPYC).", "r²SCAN+rVV10 single point on a slab in our DFT code, with a search for lower electronic states, 2 runs (88 to 92 atoms): 124 to 131 s each on 16 vCPUs (AMD EPYC).", "optB88-vdW single point on a slab in our DFT code, with a search for lower electronic states, 2 runs (88 to 92 atoms): 43 to 53 s each on 16 vCPUs (AMD EPYC).", "RPBE single point on a slab in our DFT code, with a search for lower electronic states, 2 runs (88 to 92 atoms): 45 to 105 s each on 16 vCPUs (AMD EPYC, Intel Xeon).", "rev-vdW-DF2 force constants of an adsorbate by finite differences in our DFT code (92 atoms): 370 s on 16 vCPUs (AMD EPYC)."]}